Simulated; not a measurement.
{"formula": "Mn(NO3)2", "space_group": "Pa-3", "property": "Bader charges", "method": {"name": "r²SCAN+U (U = 1.7 eV on Mn), with Bader's analysis of the density", "program": "our DFT code", "known_error": "In our tests on over 100 crystals, our DFT code's and VASP's mean charges of an element differed by 0.01 e in the median, and by about 0.3 e at most, in perchlorates, where our DFT code's match a calculation with all the electrons."}, "notes": ["A Bader charge is not an oxidation state: in a salt it's usually smaller, and in an alloy it also counts how the atoms share the space.", "Our own script averages the atoms' charges, and gives any maximum of the density on a bond between two like atoms of a non-metal or metalloid to those atoms.", "The remaining notes are on the crystal's structure and ground state.", "In our tests on oxides of divalent Mn or Ni, the gap in r²SCAN with a U was mostly too narrow, by up to 1.8 eV.", "r²SCAN+U can choose the wrong magnetic order, or give one to a crystal that really has none."], "caution": "The crystal's structure or ground state is in some doubt; see the notes after the results.", "structure": {"cell": {"a": 7.664}, "sites": [["Mn", "4a", 0, 0, 0], ["N", "8c", 0.3268, 0.3268, 0.3268], ["O", "24d", 0.0534, 0.7168, 0.3172]], "relaxed_in": "r²SCAN+U (U = 1.7 eV on Mn)", "starting_structure": "a measured one from the Crystallography Open Database"}, "values": {"mean_charges_e": {"Mn": 1.64, "N": 0.92, "O": -0.58}, "mean_basin_volumes_Å3": {"Mn": 10.8, "N": 5.7, "O": 14.2}}, "ground_state": {"method": "r²SCAN+U", "program": "our DFT code", "energy_above_hull_meV_per_atom": 0, "magnetic_order": "antiferromagnetic"}, "notes_on_the_results": {"notes": ["The basins leave out 4% of the cell, where the density is under 0.001 electrons per bohr³.", "The remaining notes are on the crystal's structure and ground state.", "Its volume ends 6% larger than in the measured structure from which it began, which is beyond the usual error."]}, "run_times": {"this_property": ["Our DFT code, r²SCAN+U single point with Bader charges (36 atoms, 5×5×5 k-mesh, spin-polarised): 56 s on 16 vCPUs (AMD EPYC)."]}}